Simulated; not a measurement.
{"formula": "Ta2MoCr", "space_group": "P4/mmm", "property": "orbital make-up of the electronic states", "method": {"name": "r²SCAN, with Löwdin's projections of the states", "program": "our DFT code", "known_error": "In our tests on 61 crystals, our DFT code and VASP agreed within 0.05 eV on a centre and 1 point on a share nine times in ten, but another choice of orbitals often changes a share by 10 to 60% of itself, and typically moves a centre by 0.1 eV, or by 0.3 for an early metal's d and 0.7 for a metal's p."}, "notes": ["Our DFT code projects the states on free atoms' orbitals, made orthogonal by Löwdin's method, and our own script averages over energy, so counts and shares are approximate.", "A shell's centre is the mean energy of the middle 80% of its filled states, over all its element's atoms, and its marks are the means around their 10% and 90% points. Its count includes its share of the bonds, so a formally empty shell has one too.", "Energies are from the Fermi level, and states are counted down to −17 eV. A shell may have gaps between its marks, so its centre is a mean and needn't be a level. Weight in a distant band can pull a mark far out, and the centre too.", "Densities of states are of both spins, and are converged to about 5%, except beside narrow peaks and in dips. Those at the Fermi level are averaged over about 0.1 eV, so beside a steep edge they take in its tail.", "The rest of the states lies in shells that aren't named, such as most elements' outer s, or in no orbital, as between the atoms. Most metals' empty p shells aren't projected on, so their neighbours' counts and shares take in part of that weight.", "These states are calculated without spin–orbit coupling, which would split Ta 5d.", "The remaining notes are on the crystal's structure and ground state.", "r²SCAN puts the magnetic metals Cr, Fe and Co too low in energy beside many of their compounds, so one that has been made can seem unstable, most of all where that element is among its competing phases.", "r²SCAN can give a metal moments that are too large, or that the real one lacks, and can choose the wrong order."], "structure": {"cell": {"a": 3.16, "c": 6.324}, "sites": [["Ta", "2g", 0, 0, 0.2561], ["Mo", "1c", 0.5, 0.5, 0], ["Cr", "1d", 0.5, 0.5, 0.5]], "relaxed_in": "r²SCAN", "starting_structure": "a calculated one from the Alexandria database"}, "values": {"filled_shells": {"Ta 5d": {"electrons_per_atom": 3.9, "centre_eV": -2.14, "lower_mark_eV": -4.0, "upper_mark_eV": -0.6}, "Mo 4d": {"electrons_per_atom": 5.4, "centre_eV": -2.08, "lower_mark_eV": -4.0, "upper_mark_eV": -0.5}, "Cr 3d": {"electrons_per_atom": 5.2, "centre_eV": -1.52, "lower_mark_eV": -3.4, "upper_mark_eV": -0.4}}, "states_at_the_fermi_level_per_eV_per_atom": 0.87, "mean_states_per_eV_per_atom_in_ranges_from_the_fermi_level": {"−1.5 to 0 eV": 1.38, "−0.3 to 0 eV": 1.02, "0 to 0.3 eV": 0.67, "0 to 1.5 eV": 0.46}, "shares_at_the_fermi_level_percent": {"Cr 3d": 31, "Ta 5d": 30, "Mo 4d": 24, "the rest": 15}, "states_at_the_fermi_level_per_eV_per_atom_of_its_element": {"Ta 5d": 0.52, "Mo 4d": 0.82, "Cr 3d": 1.09}}, "ground_state": {"method": "r²SCAN", "program": "our DFT code", "energy_above_hull_meV_per_atom": 85, "magnetic_order": "antiferromagnetic"}, "notes_on_the_results": {"notes": ["Within 1.5 eV of the Fermi level the density of states, per eV and atom and averaged over about 0.1 eV, is highest (1.73) at −0.85 eV. It stays above half of that from −2.28 to +0.03 eV, which reaches beyond those 1.5 eV. Within 1.5 eV of the Fermi level it is lowest (0.24) at +1.15 eV."]}, "run_times": {"this_property": ["Our DFT code, r²SCAN single point with density of states (8 atoms, 363 k-points, 2,646-point k-mesh for the density of states, spin-polarised): 37 s on 16 vCPUs (Intel Xeon)."]}}